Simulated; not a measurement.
{"formula": "NbMo", "space_group": "Imma", "property": "electric field gradients and quadrupole couplings", "method": {"name": "r²SCAN", "program": "dft", "known_error": "In our tests on 74 crystals, 83 quadrupole couplings of various elements lay typically 10% from the measured ones, and within 25% four times in five, though small ones can be far off."}, "notes": ["The gradients are for atoms at rest. Vzz is the tensor's principal value of largest size. A coupling is the size of eQVzz/h, for the isotope's tabulated quadrupole moment Q (Stone, IAEA, INDC(NDS)-0833, 2021)."], "caution": "Some of these results are doubtful; see the notes after them.", "values": {"sites": {"Nb": {"Vzz_1e21_V_per_m2": -1.56, "asymmetry": 0.04, "Vzz_axis": "along b", "isotope": "93Nb", "quadrupole_coupling_size_MHz": 12.1, "highest_NQR_line_MHz": 2.01}, "Mo": {"Vzz_1e21_V_per_m2": 1.53, "asymmetry": 0.15, "isotope": "95Mo", "quadrupole_coupling_size_MHz": 0.816, "highest_NQR_line_MHz": 0.244}}}, "structure": {"cell": {"a": 3.214, "b": 4.515, "c": 9.21}, "sites": [["Nb", "4e", 0, 0.25, 0.1206], ["Mo", "4e", 0, 0.25, 0.6296]], "relaxed_in": "r²SCAN", "starting_structure": "a calculated one from the Alexandria database"}, "ground_state": {"method": "r²SCAN", "program": "dft", "energy_above_hull_meV_per_atom": 9, "magnetic_order": "none"}, "notes_on_the_results": {"notes": ["By Löwdin's projections, Nb's d orbitals hold 4.27 electrons, and dxy + dx²−y² − (dxz + dyz)/2 − dz² is −0.01, with z along the axis of Vzz. These counts move charge from anions to cations, so they compare only between sites with like neighbours, and to about 0.03 electron. A positive imbalance makes Vzz more positive, but uneven p orbitals, which aren't counted, often outweigh it.", "At Mo, a coarser mesh of k-points may change the gradient by up to a quarter, or by 0.04 × 10²¹ V/m² where it is small.", "The remaining notes are on the crystal's structure and ground state.", "The crystal lies 9 meV per atom above another structure of this formula, one from OQMD in space group Pm-3m."]}, "run_times": {"this_property": ["r²SCAN single point with electric field gradients, 2 runs (4 atoms): 12 s (15,552 k-points) and 12 s (6,000 k-points) on 16 vCPUs.", "r²SCAN single point (4 atoms, 3,456 k-points): 48 s on 4 vCPUs (Intel Xeon).", "Together these used 9.6 vCPU-minutes."]}}